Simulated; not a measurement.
{"formula": "Ca3BiN", "space_group": "Pm-3m", "property": "self-trapping of a carrier as a small polaron", "of": {"carrier": "hole"}, "method": {"name": "r²SCAN supercell at one k-point, searched from several distortions in PBEsol, with the carrier's self-interaction avoided by taking its energy from an orbital of the distorted, neutral cell and its forces from a run with a twentieth of it", "program": "VASP 6.6.1, with our DFT code for the permittivities", "known_error": "In 34 cases in oxides and halides, of which only three were free holes, it agreed with measurement on whether a carrier traps itself."}, "notes": ["A starting distortion around a single atom was calculated for N, Bi and Ca.", "The values leave out spin–orbit coupling.", "The remaining notes are on the crystal's structure and ground state.", "The ground state's two gaps alone don't show whether spin–orbit coupling has inverted the bands.", "Without spin–orbit coupling, the gap in r²SCAN of a compound of Pb, Bi or Po can be far wider than the real one, as it is in PbTe and Bi₂Te₃.", "With spin–orbit coupling a gap in r²SCAN is usually too narrow, unless the bands are inverted, so it needn't be nearer the real one than the gap without."], "values": {"trapping_energy_eV": 0.0}, "structure": {"cell": {"a": 4.885}, "sites": [["Ca", "3c", 0, 0.5, 0.5], ["Bi", "1a", 0, 0, 0], ["N", "1b", 0.5, 0.5, 0.5]], "relaxed_in": "r²SCAN", "starting_structure": "a measured one from the Crystallography Open Database"}, "ground_state": {"method": "r²SCAN", "program": "our DFT code", "energy_above_hull_meV_per_atom": 0, "magnetic_order": "none"}, "notes_on_the_results": {"notes": ["The supercell has 50 atoms, and its images lie 10.9 Å apart. In that cell, at one mean-value k-point, away from Γ, VASP relaxed three starting distortions with PBEsol, in which none bound the hole, and then the likeliest of them with r²SCAN. In r²SCAN, at that k-point, the undistorted cell's highest filled orbital is 47% on N, 38% on Bi and 15% on Ca, counting only what lies within spheres about the atoms.", "No self-trapped hole was found. From the likeliest starting structure it spread too far to count as localised in both functionals, even when the forces that it exerts on the atoms were artificially increased. So the trapping energy is given as 0. A large polaron, wider than the cell, isn't ruled out."]}, "run_times": {"this_property": ["Our DFT code, r²SCAN DFPT Γ-point phonons, permittivity and Born charges with their ground state (5 atoms, 500 k-points, 2,916-point k-mesh for the density and further k-points of its own for the field's response): 59 s on 4 vCPUs (AMD EPYC 9R45).", "pydefect, finite-size charge corrections: 2 s on 4 vCPUs (Intel Xeon)."]}}